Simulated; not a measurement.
{"formula": "FeGeF4", "space_group": "C2/c", "property": "band gap and magnetic moments under pressure", "method": {"name": "r²SCAN+U+rVV10 (U = 2.5 eV on Fe), from cells of slightly less and more volume with the shape and atoms relaxed, at 0 K", "program": "dft", "known_error": "In our tests of r²SCAN on nine mostly stiff crystals without moments, the gap's dE/d ln V was on average 1.0 eV from the measured one and its dE/dP 7 meV per GPa, though a soft crystal's error per GPa can be many times that, and those tests say nothing of a magnet's slopes."}, "notes": ["Its molecules, chains or layers are only weakly bound to one another, so the modulus, and any slope per GPa, is rough.", "The remaining notes are on the crystal's structure and ground state.", "In our tests on five chlorides and bromides, the gap in r²SCAN with a U was up to 1.5 eV too narrow. We have tested no fluoride, whose gap may be several eV too narrow.", "r²SCAN+U+rVV10 can choose the wrong magnetic order, or give one to a crystal that really has none."], "values": {"gap_slope_with_pressure_meV_per_GPa": -113, "gap_slope_with_log_volume_eV": 1.84, "least_direct_gap_slope_with_log_volume_eV": 1.85, "log_moment_slope_with_log_volume": 0.0, "hydrostatic_bulk_modulus_GPa": 16.3}, "structure": {"cell": {"a": 6.869, "b": 13.56, "c": 4.599, "beta": 129.04}, "sites": [["Fe", "4e", 0, 0.1854, 0.25], ["Ge", "4e", 0, 0.5884, 0.25], ["F", "8f", 0.1425, 0.3087, 0.6404], ["F", "8f", 0.1839, 0.1095, 0.7094]], "relaxed_in": "r²SCAN+U+rVV10 (U = 2.5 eV on Fe)", "starting_structure": "a calculated one from the Alexandria database"}, "ground_state": {"method": "r²SCAN+U+rVV10", "program": "dft", "energy_above_hull_meV_per_atom": 131, "band_gap_eV": 3.01, "magnetic_order": "antiferromagnetic"}, "notes_on_the_results": {"notes": ["With 2% less and more volume (steps of 0.02 in ln V), and the shape and atoms relaxed, in the same magnetic order, the pressure changes by +0.37 and −0.28 GPa, which is a bulk modulus of 16.3 GPa. Each 1% of volume changes a by 0.02%, b by 0.94% and c by 0.03%, and the angles too.", "The r²SCAN+U+rVV10 gap changes by −34 meV when squeezed and by +39 meV when stretched, so dE/d ln V is 1.84 eV and dE/dP is −113.4 meV per GPa.", "The gap stays direct, so the least direct gap has nearly the same slope.", "The integral of the spin density's size, which is 0.67 μB per atom, changes by −0.01% when squeezed and by +0.01% when stretched, so d ln m/d ln V is 0.00."]}, "run_times": {"this_property": ["r²SCAN+U+rVV10 relaxation in a fixed cell, 11 runs (24 atoms, 120 k-points, spin-polarised): from 31 s (1 step) to 2.5 min (8 steps) on 16 vCPUs, summing to 15 min.", "r²SCAN+U+rVV10 single point with band energies, 3 runs (24 atoms, 120 k-points, bands at 84 k-points, spin-polarised): 28 to 45 s each on 16 vCPUs (AMD EPYC), summing to 1.9 min.", "Together these used 4.6 vCPU-hours."]}}